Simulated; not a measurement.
{"formula": "Ti3AlC2", "space_group": "P6_3/mmc", "property": "a first look at the phonon spectrum and its stability", "method": {"name": "harmonic phonons in a learned potential, starting from the crystal as relaxed in r²SCAN", "program": "the learned potential PET-MAD", "settings": {"potential": "PET-MAD"}, "run_in": "PET-MAD", "by_quantity": ["standard entropy: PET-MAD, harmonic, on a structure that the potential relaxed and DFT didn't, at 298 K", "heat capacity: PET-MAD, harmonic, at constant volume, on a structure that the potential relaxed and DFT didn't, at 298 K", "highest phonon at Γ without LO–TO splitting: PET-MAD, harmonic, on a structure that the potential relaxed and DFT didn't"], "in_general": "The potential, and not DFT, relaxes the crystal. Force constants come from moving each atom in a supercell. A potential has no electric fields or spins, so the LO–TO splitting is missing. In PET-MAD, 14 of 217 non-magnetic crystals known at room temperature have imaginary modes, and nine in ten of the stable ones' entropies lie within 8% of measured ones (CRC Handbook; Robie and Hemingway, 1995). The potential gives the forces, and no DFT is run. Our own scripts relax the crystal, and find the force constants and frequencies at the calculated wavevectors. phonopy interpolates, and the scripts sum over its modes."}, "notes": ["Dispersion: every mode's frequency in cm⁻¹ along three lines from Γ, in the reciprocal axes of the conventional cell, up to the wave that doubles the primitive cell. A point with * is interpolated."], "values": {"has_no_imaginary_phonon_by_a_learned_potential": true, "lowest_optical_phonon_at_Γ_(negative_if_imaginary)_by_a_learned_potential_in_cm⁻¹": 80, "highest_phonon_at_Γ_without_the_LO_shift_by_a_learned_potential_in_cm⁻¹": 656, "lowest_phonon_among_the_waves_that_double_the_cell_(negative_if_imaginary)_by_a_learned_potential_in_cm⁻¹": 48, "most_imaginary_phonon_(negative_or_0_if_there_is_none)_by_a_learned_potential_in_cm⁻¹": 0, "top_of_the_phonon_spectrum_by_a_learned_potential_in_cm⁻¹": 687, "mean_phonon_frequency_by_a_learned_potential_in_cm⁻¹": 367, "ratio_of_the_lowest_phonon_gap's_upper_edge_to_its_lower_(1_if_there_is_no_gap)_by_a_learned_potential": 1.38, "zero-point_energy_by_a_learned_potential_in_meV_per_atom": 68.3, "vibrational_entropy_at_298_K_by_a_learned_potential_in_J/(K·mol_of_atoms)": 17.0, "harmonic_heat_capacity_at_298_K_by_a_learned_potential_in_J/(K·mol_of_atoms)": 19.0}, "structure": {"cell": {"a": 3.069, "c": 18.631}, "sites": [["Ti", "2a", 0, 0, 0], ["Ti", "4f", "1/3", "2/3", 0.1271], ["Al", "2b", 0, 0, 0.25], ["C", "4f", "1/3", "2/3", 0.5694]], "relaxed_in": "r²SCAN", "starting_structure": "a calculated one from the Materials Project"}, "notes_on_the_results": {"notes": ["Harmonic phonons in the learned potential PET-MAD, which learned r²SCAN, from moving each atom in a supercell at least 10 Å across. The potential itself relaxed the crystal, to 12.76 Å³ per atom, and every value here is for that structure, which DFT didn't relax.", "Stability: no mode is imaginary at the wavevectors that were calculated, and the interpolation finds none between them, though it can miss a weak instability to a uniform strain.", "At Γ the optical modes are at 80 (×2), 122 (×2), 123, 177 (×2), 179 (×2), 189, 206 (×2), 250 (×2), 251 (×2), 260, 308, 354, 370, 390, 537, 539, 587 (×2), 587 (×2), 591 (×2), 591 (×2) and 656 (×2) cm⁻¹. The whole spectrum's top is 687 cm⁻¹.", "On the zone's boundary, where a wave doubles the cell, the lowest mode at each point is 48 cm⁻¹ at A, 170 cm⁻¹ at M and 171 cm⁻¹ at L. The softest has 76% of its kinetic energy on Ti, 13% on C and 12% on Al, and moves the atoms mostly perpendicular to c.", "Branches, with each element's share of their kinetic energy: 24 from 0 to 390 cm⁻¹ (72% Ti, 25% Al); 12 from 537 to 687 cm⁻¹ (93% C). The gap between them is 147 cm⁻¹ wide, and the frequency of its upper edge is 1.38 times that of its lower edge.", "The mean frequency is 367 cm⁻¹. By element it is 274 for Ti, 230 for Al and 576 for C. At 298 K the root-mean-square displacement along one axis, averaged over all directions, is 0.056 Å for Ti, 0.084 Å for Al and 0.062 Å for C.", "The zero-point energy is 68.3 meV per atom, and the vibrational free energy, with it, is 47 meV per atom at 298 K, −32 at 600 K and −191 at 1000 K. At 298 K the entropy is 17.0 and the heat capacity at constant volume 19.0 J/(K·mol of atoms), which is 76% of 3R. These leave out anharmonicity, thermal expansion and any part of the electrons or spins.", "Along (ζ, 0, 0), ζ = 0: 0 (×3), 80 (×2), 122 (×2), 123, 177 (×2), 179 (×2), 189, 206 (×2), 250 (×2), 251 (×2), 260, 308, 354, 370, 390, 537, 539, 587 (×2), 587 (×2), 591 (×4), 656 (×2); ζ = 1/4*: 139, 149, 162, 165, 170, 172, 188, 196, 212, 217, 217, 229, 239, 256, 257, 258, 264, 275, 283, 308, 318, 348, 350, 363, 544, 545, 584, 584, 590, 590, 595, 596, 615, 616, 640, 641; ζ = 1/2: 170, 171, 171, 175, 238, 242, 244, 244, 253, 253, 256, 256, 261, 262, 270, 275, 300, 314, 314, 320, 323, 334, 360, 364, 546, 547, 550, 552, 587, 587, 590, 591, 649, 650, 686, 687.", "Along (ζ, ζ, 0), ζ = 0: as above; ζ = 1/3: 182 (×2), 208 (×2), 243 (×2), 243 (×2), 245, 252, 275, 282 (×2), 287 (×2), 289, 303, 315, 327, 329 (×2), 331 (×2), 332, 543 (×2), 544 (×2), 611, 613, 643 (×2), 644 (×2), 650, 652; ζ = 1/2: 170, 171, 171, 175, 238, 242, 244, 244, 253, 253, 256, 256, 261, 262, 270, 275, 300, 314, 314, 320, 323, 334, 360, 364, 546, 547, 550, 552, 587, 587, 590, 591, 649, 650, 686, 687.", "Along (0, 0, ζ), ζ = 0: as above; ζ = 1/4*: 25 (×2), 38, 69 (×2), 107, 131 (×2), 164 (×2), 190 (×2), 203, 204 (×2), 249, 250 (×2), 250 (×2), 316, 346, 376, 388, 537, 539, 587 (×4), 591 (×4), 656 (×2); ζ = 1/2: 48 (×4), 75 (×2), 147 (×4), 198 (×4), 227 (×2), 250 (×4), 331 (×2), 383 (×2), 538 (×2), 587 (×4), 591 (×4), 656 (×2)."]}, "run_times": {"this_calculation": ["The learned potential PET-MAD, relaxation, and finite-displacement phonons in a supercell (288 atoms, 72 displacements): 66 s on 4 vCPUs (Intel Xeon).", "phonopy, phonon spectrum and thermal properties from given force constants (12 atoms): 3 s on 4 vCPUs (Intel Xeon).", "phonopy, phonon dispersion from given force constants (12 atoms): 2 s on 4 vCPUs (Intel Xeon).", "Together these used 4.7 vCPU-minutes."]}}